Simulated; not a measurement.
{"formula": "TaOI2", "space_group": "C2/m", "property": "point defect", "of": {"defect": "C on O's site"}, "method": {"name": "HSE06 supercell at one k-point, with the atoms held where r²SCAN+rVV10 left them after a search in PBEsol, and corrected for its size", "program": "VASP 6.6.1, with our DFT code for the band gap and the permittivities, and pydefect 0.10.1 for the correction", "known_error": "Only two deep acceptors' levels were checked, which were 0.06 and 0.13 eV deeper than measured."}, "notes": ["Charges from +4 to −2 were calculated, in a supercell of 48 atoms whose images lie 10.9 Å apart. There, at one mean-value k-point, away from Γ, VASP relaxed 25 defect structures with PBEsol, and then, with r²SCAN+rVV10, the best at each charge that the defect held. A relaxation stops, often at its first step in the second functional, once it is predicted to gain under 4 meV more in the first or 8 meV in the second, and that gain is counted. One that runs out of steps may have up to 50 meV left. The size correction (after Kumagai and Oba) uses a static permittivity of 6 to 43 by axis.", "Each charge's spin was chosen at a k-point that splits degenerate levels, and in PBEsol unless another came close there, so a higher one may be the true one. Only the nearest neighbours are listed, so longer bonds may be left out.", "The remaining notes are on the crystal's structure and ground state.", "The gap of a halide in r²SCAN+rVV10 is typically 25 to 35% too narrow, by our tests."], "caution": "Some of these results are doubtful; see the notes after them.", "values": {"host_band_gap_eV": 1.68, "stable_charges": null, "transition_levels": [{"charges": "+4/+2", "above_valence_band_eV": null, "below_conduction_band_eV": null}, {"charges": "+2/+1", "above_valence_band_eV": null, "below_conduction_band_eV": null}, {"charges": "+1/0", "above_valence_band_eV": null, "below_conduction_band_eV": null}, {"charges": "0/-2", "above_valence_band_eV": null, "below_conduction_band_eV": null}]}, "structure": {"cell": {"a": 15.443, "b": 3.864, "c": 7.461, "beta": 105.29}, "sites": [["Ta", "4i", 0.0004, 0, 0.2945], ["O", "4i", 0.5007, 0, 0.2874], ["I", "4i", 0.1263, 0, 0.0679], ["I", "4i", 0.1547, 0, 0.5863]], "relaxed_in": "r²SCAN+rVV10", "starting_structure": "a measured one from the Crystallography Open Database"}, "ground_state": {"method": "r²SCAN+rVV10", "program": "our DFT code", "energy_above_hull_meV_per_atom": 0, "magnetic_order": "none"}, "notes_on_the_results": {"notes": ["VASP then ran HSE06 on six of the defect's structures and on the perfect cell, with the atoms held. Those are the states that were stable in r²SCAN or might become so, and the hybrid hasn't tested any other charge. The valence-band top is the perfect cell's highest level, moved by r²SCAN's step from its k-point to the true top, and the gap of 1.7 eV is HSE06's by our DFT code. These values leave out spin–orbit coupling, which narrows the ground state's gap by 0.04 eV.", "As the Fermi level rises through the gap, the defect's charge seems to go from +4 to +2, then +1, then 0, then −2. (+4/+2) isn't settled, and came out 0.30 eV above the valence-band top and 1.38 eV below the conduction-band bottom. It takes more than one electron at once (negative U), and there the charge +3 lies 0.11 eV higher. (+2/+1) isn't settled, and came out 0.49 eV above the valence-band top and 1.19 eV below the conduction-band bottom. (+1/0) isn't settled, and came out 0.91 eV above the valence-band top and 0.77 eV below the conduction-band bottom. (0/−2) isn't settled: at a charge of −1, the search for a trapped hole found only one that has at most a quarter of its orbital on any one atom, and whose depth this method can't give. Such a carrier can still be a small polaron that one atom shares with its neighbours. By r²SCAN or r²SCAN+rVV10, with the self-interaction taken out, most that we examined had over two thirds of their orbital on seven atoms. Whatever that state's energy, the charges 0 and −2 cross 0.99 eV above the valence-band top and 0.68 eV below the conduction-band bottom. The charge of 0 may not be stable at all, since the state at a charge of −1 may lie lower.", "Counting from the valence-band top, the study from r²SCAN+rVV10's energies, in the same gap, has (+4/+2) at 0.43 eV; (+2/0) at 0.53 eV; (0/−2) unsettled at 1.04 eV. Not all of that study's levels are settled.", "At a charge of −2, it has 2 Ta at 1.93 Å, where O had 2 Ta at 1.93 Å. At a charge of 0, it has 2 Ta at 2.00 Å, where O had 2 Ta at 1.93 Å, and lies 0.6 Å off the site. At a charge of +1, with one unpaired electron and 46% of the atoms' spin on one C, it has 1 O at 1.37 Å, where O had 2 Ta at 1.93 Å (of which 2 Ta are now 2.17 to 2.27 Å away), and lies 1.1 Å off the site, and one O atom has moved 0.8 Å towards the defect's site. At a charge of +2, with two unpaired electrons and 69% of the atoms' spin on one C and two Ta, it has 1 O at 1.35 Å, where O had 2 Ta at 1.93 Å (of which 2 Ta are now 2.18 to 2.37 Å away), and lies 1.2 Å off the site, and one O atom has moved 0.7 Å towards the defect's site. At a charge of +4, it has 2 Ta at 1.97 to 2.21 Å and 1 I at 2.12 Å, where O had 2 Ta at 1.93 Å, and lies 1.0 Å off the site.", "At a charge of +3, HSE06 leaves a force of 0.7 eV/Å, net of any in the perfect cell, on an atom of a localised state that misses being stable by 0.11 eV, so that state might gain up to some tenths of an eV by relaxing.", "At a charge of +4 at least one starting structure didn't settle, or rearranged the whole cell, and is left out. That near the valence-band top, and at so high a charge, (+4/+2) may not lie in the gap at all, given the error of the correction for the cell's size.", "In r²SCAN another spin lay about as low at a charge of 0. The hybrid wasn't run with that spin, so such a charge may be more stable than it seems here."]}, "run_times": {"this_property": ["Our DFT code, r²SCAN single point (8 atoms, 48 k-points): 9 s on 4 vCPUs (Intel Xeon Platinum 8375C).", "Our DFT code, r²SCAN single point (8 atoms, 200 k-points): 3 s on one H100 GPU.", "Our DFT code, r²SCAN single point with band energies, 4 runs (8 atoms): from 5 s (48 k-points, bands at 10 k-points) to 16 s (48 k-points, bands at 109 k-points) on 4 vCPUs, summing to 38 s.", "Our DFT code, HSE06 single point with band energies (8 atoms, 80 k-points, bands at 4 k-points): 2.5 min on 16 vCPUs (AMD EPYC).", "Our DFT code, r²SCAN DFPT Γ-point phonons, permittivity and Born charges with their ground state (8 atoms, 120 k-points, further k-points of its own for the field's response): 5 s on one H100 GPU.", "pydefect, finite-size charge corrections, 62 runs: 2 to 8 s each on 4 vCPUs, summing to 3.7 min.", "Its runs, timed or not, include those on the perfect crystal, and the semilocal search for the defect's structures."]}}